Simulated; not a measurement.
{"formula": "Pb2Pm2O7", "space_group": "Fd-3m", "property": "refractive index and optical absorption", "method": {"name": "r²SCAN by independent particles, moved to HSE06's gap, without excitons, local fields, phonons or spin–orbit coupling", "program": "our DFT code", "known_error": "We have no test with 4f electrons held in the core, and in our tests on 54 other crystals with direct gaps over 1.2 eV, it missed the refractive index measured below the gap by 3% on average."}, "notes": ["If p, d or f levels of Pb form a band edge, spin–orbit coupling mixes them, which can brighten a weak or forbidden transition, though not one that parity forbids. The 4f electrons of Pm are held in the core, so every transition from or to them is missing, and the real crystal can absorb light below these onsets.", "The onsets share the error of HSE06's gap. In our tests on six semiconductors with 4f electrons in the core, HSE06's gap was narrower than the measured one, mostly an edge of absorption, by 0.35 eV on average and by up to 0.6.", "The remaining notes are on the crystal's structure and ground state.", "Pm is calculated as trivalent, with its 4f electrons held in the core, so their moment and levels are left out. Its PAW file is pslibrary's, regenerated with an added f projector that was set by agreement with VASP.", "The gap in r²SCAN is typically 20 to 30% too narrow, by our tests.", "The ground state's values with spin–orbit coupling are our DFT code's without it, plus the changes that VASP finds in r²SCAN, since our DFT code can't add it with our PAW files that hold 4f electrons in the core."], "caution": "Some of these results are doubtful; see the notes after them.", "structure": {"origin_choice": 2, "cell": {"a": 10.842}, "sites": [["Pb", "16c", 0, 0, 0], ["Pm", "16d", 0.5, 0.5, 0.5], ["O", "8b", 0.375, 0.375, 0.375], ["O", "48f", 0.3431, 0.125, 0.125]], "relaxed_in": "r²SCAN", "starting_structure": "a calculated one from the Alexandria database"}, "values": {"refractive_index_at_long_wavelengths": 2.18, "electronic_permittivity": 4.74, "refractive_index_at_589_nm": 2.28, "abbe_number": null, "onset_of_direct_absorption_at_1_per_μm_eV": 2.92, "onset_above_band_gap_eV": 0.7, "onset_of_direct_absorption_at_10_per_μm_eV": 3.47, "direct_absorption_at_589_nm_per_μm": 0, "efficiency_of_an_ideal_solar_cell_0.5_μm_thick_by_direct_absorption_percent": 4.1}, "ground_state": {"method": "r²SCAN", "program": "our DFT code", "energy_above_hull_meV_per_atom": 0, "magnetic_order_without_4f_moments": "none"}, "notes_on_the_results": {"notes": ["Every transition is moved up by 0.76 eV, which makes the least direct gap 2.22 eV, as in HSE06. That is also its band gap.", "The transition across r²SCAN's least direct gap, at Γ, is forbidden or nearly so: its Kane energy 2|p|²/m is under 0.01 eV. The first transition at that point whose mean Kane energy is 1 eV or more lies 0.72 eV higher.", "Direct absorption that is under 1 per μm, but can still matter in a thick piece, begins at the least direct gap of 2.22 eV.", "Up to 9 eV, the mean ε₂, smoothed by 0.1 eV, has peaks of 3.7 at 4.2 eV, 3.5 at 4.9 eV, 3.9 at 6.2 eV and 6.2 at 7.3 eV.", "The index rises by 0.1004 from 656 to 486 nm, for an Abbe number of 12.8, which doesn't count, since the crystal absorbs at or near those wavelengths.", "Sunlight (AM1.5G) offers 10.3 mA/cm² above the band gap of 2.22 eV, of which a film 500 nm thick on a mirror, with no reflection at its front, absorbs 2.4. With only the radiative loss of a perfect absorber with that gap, a film's efficiency would be 4.1%."]}, "run_times": {"this_property": ["Our DFT code, HSE06 single point (22 atoms, 4×4×4 k-mesh): 90 s on 16 vCPUs (Intel Xeon).", "Our DFT code, r²SCAN single point with independent-particle optics (22 atoms, 4×4×4 k-mesh, 180 bands, k·p interpolation between the k-points): 1.8 min on 4 vCPUs (Intel Xeon).", "Our DFT code, r²SCAN single point with independent-particle optics (22 atoms, 4×4×4 k-mesh, 1 k-point for the optics, 49 empty bands): 22 s on 4 vCPUs (Intel Xeon).", "Together these used 33 vCPU-minutes."]}}